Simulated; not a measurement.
{"formula": "Sr7CaPt2O12", "space_group": "R32", "property": "dielectric response", "method": {"name": "r²SCAN perturbation theory, at 0 K", "program": "dft", "known_error": "In our tests against measurements, in r²SCAN, electronic permittivities under 5, in transition metals' compounds, were typically 10% off (4 crystals), and static ones under 20 were 4% off (85, mostly measured at room temperature)."}, "notes": ["The indices and the reflectance, at normal incidence, hold well below the gap and above the vibrations, and the polarisability is by Clausius and Mossotti's relation. A single permittivity is a mean over directions, and the single index and the reflectance follow from the mean electronic permittivity. The principal indices are listed lowest first, and the birefringence is their spread.", "Tensors have x along a and y in the plane of a and b, and a Born tensor is that of the atom at its site's listed position, with a row for each direction of the field. An element's sites are numbered in the structure's order.", "The listed frequencies are harmonic, at Γ and transverse, with each degenerate set given once. Stability away from Γ wasn't calculated.", "The static permittivity is for a cell that keeps its shape, so it leaves out any part from a piezoelectric strain.", "The values leave out spin–orbit coupling.", "The remaining notes are on the crystal's structure and ground state.", "In our tests on compounds of Rh, Ir, Pd, Pt or Au with oxygen or a halogen, the gap in r²SCAN was typically 30 to 50% narrower than HSE06's, which may itself be too wide."], "structure": {"cell": {"a": 9.743, "c": 11.711}, "sites": [["Sr", "3a", 0, 0, 0], ["Sr", "9d", 0.3672, 0, 0], ["Sr", "9e", 0.635, 0, 0.5], ["Ca", "3b", 0, 0, 0.5], ["Pt", "6c", 0, 0, 0.2536], ["O", "18f", 0.0256, 0.1838, 0.1513], ["O", "18f", 0.0254, 0.8441, 0.6425]], "relaxed_in": "r²SCAN", "starting_structure": "a guess, made by putting other elements into another crystal's structure, and relaxing or resizing it with learned potentials"}, "values": {"static_permittivity": 13.3, "electronic_permittivity": 4.23, "ionic_permittivity": 9.03, "refractive_index": 2.06, "principal_refractive_indices": [2.035, 2.035, 2.101], "birefringence": 0.066, "reflectance_below_the_gap": 0.12, "electronic_polarisability_Å3_per_formula_unit": 39.7, "static_permittivity_tensor": [[13.5, 0, 0], [0, 13.5, 0], [0, 0, 12.9]], "electronic_permittivity_tensor": [[4.14, 0, 0], [0, 4.14, 0], [0, 0, 4.42]], "born_charges_e": [{"site": "Sr1", "mean": 2.45, "tensor": [[1.69, 0, 0], [0, 1.69, 0], [0, 0, 3.96]]}, {"site": "Sr2", "mean": 2.6, "tensor": [[2.48, 0, 0], [0, 2.95, 0.49], [0, 0.4, 2.38]]}, {"site": "Sr3", "mean": 2.61, "tensor": [[2.6, 0, 0], [0, 2.89, 0.48], [0, 0.38, 2.34]]}, {"site": "Ca", "mean": 2.28, "tensor": [[1.55, 0, 0], [0, 1.55, 0], [0, 0, 3.72]]}, {"site": "Pt", "mean": 2.06, "tensor": [[1.99, 0.05, 0], [-0.05, 1.99, 0], [0, 0, 2.19]]}, {"site": "O1", "mean": -2.05, "tensor": [[-1.65, 0.39, -0.28], [0.3, -2.29, 0.6], [-0.27, 0.57, -2.21]]}, {"site": "O2", "mean": -2.03, "tensor": [[-1.8, 0.42, 0.42], [0.5, -2.14, -0.58], [0.41, -0.6, -2.16]]}], "infrared_active_frequencies_cm-1": [96, 113, 116, 116, 124, 126, 130, 139, 158, 165, 177, 188, 191, 222, 227, 255, 271, 281, 294, 313, 340, 345, 361, 382, 384, 402, 410, 462, 473, 520, 545, 558, 569], "permittivity_that_each_adds": [0.51, 0.29, 0.01, 0.04, 0.72, 0.0, 0.41, 2.51, 0.1, 0.06, 1.2, 0.0, 0.0, 0.0, 0.25, 0.01, 0.01, 0.22, 0.04, 0.26, 0.16, 0.0, 0.03, 0.24, 0.0, 0.47, 0.09, 0.41, 0.68, 0.27, 0.01, 0.02, 0.01], "other_optical_frequencies_cm-1": [110, 150, 162, 219, 310, 428, 471, 506, 580], "highest_polar_longitudinal_frequency_cm-1": 597}, "ground_state": {"method": "r²SCAN", "program": "dft", "energy_above_hull_meV_per_atom": 2, "magnetic_order": "none"}, "notes_on_the_results": {"notes": ["Of the 9.03 that the ions add to the mean permittivity, 2.51 comes from the vibration at 139 cm⁻¹ (kinetic energy 52% Sr and 34% Pt) and 1.20 from that at 177 cm⁻¹ (84% Sr). The lowest vibration that adds 0.1 or more is at 96 cm⁻¹ (74% Sr and 14% O), and adds 0.51. The polar vibrations' mean frequency, weighted by what each adds and taken over inverse squares, is 160 cm⁻¹.", "The lowest optical vibration's kinetic energy is 74% Sr and 14% O, and the highest one's 100% O."]}, "run_times": {"this_property": ["r²SCAN DFPT Γ-point phonons, permittivity and Born charges with their ground state (22 atoms, 54 k-points, further k-points of its own for the field's response): 1.8 min on 16 vCPUs (Intel Xeon)."]}}